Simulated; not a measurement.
{"formula": "Cs2NpO2Br4", "space_group": "C2/m", "property": "orbital make-up of the electronic states", "method": {"name": "r²SCAN+U (U = 1 eV on Np), with Löwdin's projections of the states", "program": "dft", "known_error": "We haven't tested it with a U on an f shell, and without a U another choice of orbitals often changes a share by 10 to 60% of itself, and typically moves a centre by 0.1 eV, or by 0.3 for an early metal's d and 0.7 for a metal's p."}, "notes": ["The DFT code projects the states on free atoms' orbitals, made orthogonal by Löwdin's method, and our own script averages over energy, so counts and shares are approximate.", "A shell's centre is the mean energy of the middle 80% of its filled states, over all its element's atoms, and its marks are the means around their 10% and 90% points. Its count includes its share of the bonds, so a formally empty shell has one too.", "What a shell has below the lowest energy that is counted, as in the 2s bands of N, O and F, is left out, so its count can be short.", "Energies are from the valence-band top, and states are counted down to −12 eV, or −17 for Cs 5p. A shell may have gaps between its marks, so its centre is a mean and needn't be a level. Weight in a distant band can pull a mark far out, and the centre too.", "The U lowers the filled states of the shell that it acts on and raises the empty ones, so these figures depend on its size.", "In reality the 5f states of Np are much changed by spin–orbit coupling and by correlation, which are left out, so their figures are only a rough guide.", "The shares of the highest filled and the lowest empty state are means over any states that are degenerate with them. Those within 0.3 eV can differ, since a flatter band nearby can outweigh that state.", "The rest of the states lies in shells that aren't named, such as most elements' outer s, or in no orbital, as between the atoms. Most metals' empty p shells aren't projected on, so their neighbours' counts and shares take in part of that weight.", "The empty d shell of Cs isn't projected on, so the other atoms' shares take in part of that weight.", "The d shell of Np is wide enough to take in part of the neighbours' states, so its weight in the filled states can be too high.", "These states are calculated without spin–orbit coupling, which would split Br 4p and Cs 5p.", "The remaining notes are on the crystal's structure and ground state.", "The ground state's moments on neptunium are the spins alone, without the orbital moments that spin–orbit coupling brings. The real moments on neptunium, and their order, may be quite different, or they may vanish.", "With spin–orbit coupling a gap in r²SCAN+U is usually too narrow, so it needn't be nearer the real one than the gap without.", "r²SCAN+U can choose the wrong magnetic order, or give one to a crystal that really has none."], "caution": "The crystal's structure or ground state is in some doubt; see the notes after the results.", "values": {"filled_shells": {"Cs 5p": {"electrons_per_atom": 6.0, "centre_eV": -6.59, "lower_mark_eV": -6.7, "upper_mark_eV": -6.5}, "Np 6d": {"electrons_per_atom": 1.8, "centre_eV": -2.98, "lower_mark_eV": -3.7, "upper_mark_eV": -1.5}, "Np 5f": {"electrons_per_atom": 3.8, "centre_eV": -1.71, "lower_mark_eV": -2.9, "upper_mark_eV": -0.5}, "O 2p": {"electrons_per_atom": 4.2, "centre_eV": -3.24, "lower_mark_eV": -3.7, "upper_mark_eV": -2.0}, "Br 4p": {"electrons_per_atom": 5.5, "centre_eV": -0.99, "lower_mark_eV": -1.9, "upper_mark_eV": -0.2}}, "shares_within_0.3_eV_of_the_valence_band_top_percent": {"Br 4p": 93, "O 2p": 3, "Np 5f": 2, "the rest": 1}, "shares_within_0.3_eV_of_the_conduction_band_bottom_percent": {"Np 5f": 84, "Br 4p": 14, "O 2p": 1, "the rest": 1}, "shares_of_the_highest_filled_state_percent": {"Br 4p": 93, "O 2p": 5, "Np 6d": 1, "the rest": 1}, "shares_of_the_lowest_empty_state_percent": {"Np 5f": 88, "Br 4p": 9, "O 2p": 1, "the rest": 2}, "other_spins_edge_below_the_valence_band_top_eV": 0.02, "other_spins_edge_above_the_conduction_band_bottom_eV": 0.62, "top_and_bottom_have_opposite_spins": false}, "structure": {"cell": {"a": 12.431, "b": 8.078, "c": 6.14, "beta": 101.51}, "sites": [["Cs", "4i", 0.3329, 0, 0.6772], ["Np", "2a", 0, 0, 0], ["O", "4i", 0.1125, 0, 0.2235], ["Br", "8j", 0.1014, 0.253, 0.7952]], "relaxed_in": "r²SCAN+U (U = 1 eV on Np)", "starting_structure": "a calculated one, made by putting other elements into a structure from the Materials Project or the Crystallography Open Database and relaxing it with the learned potential PET-OMat"}, "ground_state": {"method": "r²SCAN+U", "program": "dft", "energy_above_hull_meV_per_atom": 28, "magnetic_order": "ferromagnetic", "kind_of_order_is_decided_in_this_method": false}, "notes_on_the_results": {"notes": ["The highest energy at which Cs 5p holds most of the states is −6.45 eV, and the next band begins 2.75 eV above that.", "The remaining notes are on the crystal's structure and ground state.", "One compound that might be among its lowest competing phases, Cs₇Np₃O₆Br₁₂ (structure by analogy, space group I-43d, with 56 atoms in its primitive cell), went uncalculated, so the energy above the hull may be too low.", "Another structure of this formula, one built by analogy with a form of Cs₂UO₂Br₄, in space group P2_1/c, lies 10 meV per atom below the crystal.", "The magnetic order is undecided, since the lowest states are too close to rank with confidence.", "The gap depends on the order: in r²SCAN+U and on the same k-points, another state, with opposed spins and no net moment, has a gap that is 0.07 eV wider.", "The electrons with a U may settle in several states, and this is the lowest that a search found in this cell."]}, "run_times": {"this_property": ["r²SCAN+U single point with density of states (9 atoms, 4×4×4 k-mesh, 9×9×9 k-mesh for the density of states, spin-polarised): 93 s on 16 vCPUs (Intel Xeon)."]}}